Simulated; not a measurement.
{"formula": "TmCd", "space_group": "Pm-3m", "property": "relaxed structure and ground state", "method": {"name": "r²SCAN", "program": "our DFT code", "in_general": "The crystal is relaxed with density functional theory in our DFT code, a plane-wave PAW code, using r²SCAN, a meta-GGA functional, with spin. DFT starts from a learned potential's guess (PET-MAD or PET-OMat) where that lies near the starting structure, and from the starting structure too where the guess goes far. A few collinear magnetic orders are tried wherever a moment survives, and the relaxation keeps the starting symmetry unless such an order lowers it. All this is at 0 K, for perfectly ordered crystals, without zero-point energy, spin–orbit coupling, a Hubbard U or long-range dispersion forces.", "caveats": ["Holding 4f in the core leaves false steps in formation energy. Beyond La's own error against measurement, our sesquioxides in plain r²SCAN are bound too weakly by 0.4 eV for each Pr, 0.25 for Nd and 0.1 for Sm, and too strongly by up to 0.1 for Tb to Er and 0.2 for Tm.", "The steps are smaller in alloys. The energy above competing phases mostly cancels these steps. A frozen 4f shell overstates the lanthanides' contraction. In our r²SCAN tests against measured cells, insulators' volumes were typically 2% too large with Pr or Nd and 1 to 2% too small with Dy to Tm, against 0.5% too large with Y, La or Lu.", "Our PAW files hold the 4f electrons of Tm in the core, as those of a trivalent ion, so its 4f moments and levels are left out unless a method treats that shell by name."]}, "notes": ["Tm is calculated as trivalent, with its 4f electrons held in the core, so their moment and levels are left out. Its PAW file is pslibrary's, regenerated by Quantum ESPRESSO 7.5's atomic code with an added f projector that was set by agreement with VASP.", "Holding 4f in the core leaves false steps in formation energy. Beyond La's own error against measurement, our sesquioxides in plain r²SCAN are bound too weakly by 0.4 eV for each Pr, 0.25 for Nd and 0.1 for Sm, and too strongly by up to 0.1 for Tb to Er and 0.2 for Tm. Gd's and Lu's, with 4f in the valence, are 0.15 and 0.2 too weak on that scale. The steps are smaller in alloys. The energy above competing phases mostly cancels these steps. A frozen 4f shell overstates the lanthanides' contraction. In our r²SCAN tests against measured cells, insulators' volumes were typically 2% too large with Pr or Nd and 1 to 2% too small with Dy to Tm, against 0.5% too large with Y, La or Lu."], "values": {"volume_Å3_per_atom": 24.67, "density_g_per_cm3": 9.47, "band_gap_eV": 0.0, "magnetic_order_without_4f_moments": "none"}, "structure": {"cell": {"a": 3.668}, "sites": [["Tm", "1a", 0, 0, 0], ["Cd", "1b", 0.5, 0.5, 0.5]], "relaxed_in": "r²SCAN", "starting_structure": "a measured one from the Crystallography Open Database", "before_relaxation": {"space_group": "Pm-3m", "cell": {"a": 3.645}, "sites": [["Tm", "1a", 0, 0, 0], ["Cd", "1b", 0.5, 0.5, 0.5]]}}, "measured": ["Measured at an unlisted temperature: a = 3.645 Å (Dopovidi Akademii Nauk Ukrains'koi RSR, page 1025, 1966; COD 1524774). The relaxed volume is 1.9% larger."], "notes_on_the_results": {"notes": ["Relaxed TmCd: space group Pm-3m, 2 atoms in the primitive cell, 24.67 Å³ per atom, 9.47 g/cm³", "Neighbours: Tm has 8 Cd at 3.18 Å and 6 Tm at 3.67 Å. Cd has 8 Tm at 3.18 Å and 6 Cd at 3.67 Å.", "Formation energy: −0.378 eV per atom, from hcp Tm (space group P6_3/mmc) and hcp Cd (space group P6_3/mmc).", "Magnetism: no moments. No lower state came from starting with parallel or opposed spins. Tm's 4f moment is left out, since its 4f electrons are held in the core.", "Band gap (r²SCAN): none, so it is a metal. The density of states at the Fermi level, averaged over about 0.1 eV, is 0.67 per eV per atom."]}, "run_times": {"this_calculation": ["The learned potential PET-OMat, first guess at the structure, which DFT may not use (2 atoms): 10 s on 4 vCPUs (Intel Xeon).", "Our DFT code, r²SCAN single point, 8 runs: from 3 s (2 atoms, 1,024 k-points, spin-polarised, light settings) to 7 s (2 atoms, 256 k-points, spin-polarised) on 4 vCPUs, summing to 38 s.", "Our DFT code, r²SCAN relaxation, 2 runs (2 atoms, 5 steps): 5 s (2,048 k-points) and 10 s (4,394 k-points) on 4 vCPUs.", "Our DFT code, r²SCAN single point with band energies (2 atoms, 864 k-points, bands at 176 k-points): 5 s on 4 vCPUs (Intel Xeon).", "Together these used 4.5 vCPU-minutes."]}}